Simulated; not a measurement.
{"formula": "RbNaZrBr6", "space_group": "P-31c", "property": "electric field gradients and quadrupole couplings", "method": {"name": "r²SCAN+rVV10", "program": "dft", "known_error": "In our tests on 74 crystals, 83 quadrupole couplings of various elements lay typically 10% from the measured ones, and within 25% four times in five, though small ones can be far off."}, "notes": ["The gradients are for atoms at rest. Vzz is the tensor's principal value of largest size. A coupling is the size of eQVzz/h, for the isotope's tabulated quadrupole moment Q (Stone, IAEA, INDC(NDS)-0833, 2021).", "The remaining notes are on the crystal's structure and ground state.", "The gap of a halide in r²SCAN+rVV10 is typically 25 to 35% too narrow, by our tests."], "values": {"sites": {"Rb": {"Vzz_1e21_V_per_m2": -0.32, "asymmetry": 0.0, "isotope": "87Rb", "quadrupole_coupling_size_MHz": 1.03, "highest_NQR_line_MHz": 0.517}, "Na": {"Vzz_1e21_V_per_m2": 0.14, "asymmetry": 0.0, "isotope": "23Na", "quadrupole_coupling_size_MHz": 0.352, "highest_NQR_line_MHz": 0.176}, "Zr": {"Vzz_1e21_V_per_m2": -0.86, "asymmetry": 0.0, "isotope": "91Zr", "quadrupole_coupling_size_MHz": 3.68, "highest_NQR_line_MHz": 1.1}, "Br": {"Vzz_1e21_V_per_m2": 14.4, "asymmetry": 0.1, "Vzz_axis": "towards a neighbouring Zr", "isotope": "79Br", "quadrupole_coupling_size_MHz": 108, "highest_NQR_line_MHz": 53.8}}}, "structure": {"cell": {"a": 7.32, "c": 13.893}, "sites": [["Rb", "2b", 0, 0, 0], ["Na", "2c", "1/3", "2/3", 0.25], ["Zr", "2d", "2/3", "1/3", 0.25], ["Br", "12i", 0.0289, 0.3892, 0.6387]], "relaxed_in": "r²SCAN+rVV10", "starting_structure": "a calculated one from the Alexandria database"}, "ground_state": {"method": "r²SCAN+rVV10", "program": "dft", "energy_above_hull_meV_per_atom": 42, "magnetic_order": "none"}, "notes_on_the_results": {"notes": ["Among the atoms of Br, Vzz lies along 6 different directions.", "By Löwdin's projections, Br's p orbital along the axis of Vzz holds 1.73 electrons, and the two across it 1.88 each on average. These counts move charge from anions to cations, so they compare only between sites with like neighbours, and to about 0.03 electron. In our tests an imbalance of under 0.2 electron followed the gradient poorly."]}, "run_times": {"this_property": ["r²SCAN+rVV10 single point with electric field gradients (18 atoms, 75 k-points): 11 s on 16 vCPUs (Intel Xeon).", "r²SCAN+rVV10 single point (18 atoms, 75 k-points): 15 s on 16 vCPUs (Intel Xeon).", "Together these used 6.9 vCPU-minutes."]}}